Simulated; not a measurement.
{"series": "The step along [001] between (110) terraces, on the (210) faces of fcc crystals", "what_changes": "the crystal", "about": "These values are gathered from the members' own records, and the series may have further members that aren't given here. A pair of members is compared in the methods that have both. The methods disagree on it if two put it in opposite orders, each by more than any stated margin, and it's otherwise too close to tell if one is within that margin. Signs are counted likewise. A percentage is null where the mean size is within the margin. Agreement between methods doesn't show that they're right.", "quantities": [{"quantity": "the step's energy, in meV/Å", "methods_and_checks": [{"for": ["Cu", "Rh"], "about": "Single points in VASP on PBEsol's structures, each stretched to the method's own bulk lattice, at 0 K and with no reconstruction. The slabs are about 18 Å thick, with 0.3 eV of smearing. The method missed our check against 13 measured step energies: r²SCAN+rVV10 was within 20% on Cu, Ag, Pt and Pb, but far off on TiN(111) and Nb(110). Its dipoles were 28% and 76% under two measured ones."}, {"for": ["Ir"], "about": "Single points in VASP on PBEsol's structures, each stretched to the method's own bulk lattice, at 0 K and with no reconstruction. The slabs are about 24 Å thick, with 0.3 eV of smearing. The method missed our check against 13 measured step energies: r²SCAN+rVV10 was within 20% on Cu, Ag, Pt and Pb, but far off on TiN(111) and Nb(110). Its dipoles were 28% and 76% under two measured ones."}], "members": [{"member": "Cu", "r²SCAN+rVV10": 49.5, "PBEsol": 46.4, "RPBE": 33.3, "LDA": 50.1}, {"member": "Ir", "r²SCAN+rVV10": 99.1, "PBEsol": 98.9, "RPBE": 82.9, "LDA": 101.5}, {"member": "Rh", "note": "In r²SCAN+rVV10, spin lowers the thinner slab by 5 meV for each period of step, so that method's values, which are without spin, aren't of its lowest state. The other methods weren't tried with spin. The thinner slab moves PBEsol's dipole of -0.006 debye by 0.008, so the dipoles are only rough.", "r²SCAN+rVV10": 83.1, "PBEsol": 81.8, "RPBE": 65.6, "LDA": 85.9}], "agreement": {"margin": 3.0, "all methods": {"on_each_member's_sign": {"agree": 3, "disagree": 0}, "on_each_pair's_order": {"agree": 3, "disagree": 0}}, "PBEsol against r²SCAN+rVV10": {"on_each_member's_sign": {"agree": 3, "disagree": 0}, "on_each_pair's_order": {"agree": 3, "disagree": 0}, "mean_difference": -1.53, "mean_absolute_difference_as_percent_of_the_mean_size": 2.0, "mean_absolute_difference_in_changes_between_members_as_percent_of_their_mean_size": 5.8}, "RPBE against r²SCAN+rVV10": {"on_each_member's_sign": {"agree": 3, "disagree": 0}, "on_each_pair's_order": {"agree": 3, "disagree": 0}, "mean_difference": -16.6, "mean_absolute_difference_as_percent_of_the_mean_size": 21.5, "mean_absolute_difference_in_changes_between_members_as_percent_of_their_mean_size": 2.6}, "LDA against r²SCAN+rVV10": {"on_each_member's_sign": {"agree": 3, "disagree": 0}, "on_each_pair's_order": {"agree": 3, "disagree": 0}, "mean_difference": 1.93, "mean_absolute_difference_as_percent_of_the_mean_size": 2.5, "mean_absolute_difference_in_changes_between_members_as_percent_of_their_mean_size": 4.4}}}, {"quantity": "the step's dipole, in debye for each period", "methods_and_checks": [{"for": ["Cu", "Rh"], "about": "Single points in VASP on PBEsol's structures, each stretched to the method's own bulk lattice, at 0 K and with no reconstruction. The slabs are about 18 Å thick, with 0.3 eV of smearing. The method missed our check against 13 measured step energies: r²SCAN+rVV10 was within 20% on Cu, Ag, Pt and Pb, but far off on TiN(111) and Nb(110). Its dipoles were 28% and 76% under two measured ones."}, {"for": ["Ir"], "about": "Single points in VASP on PBEsol's structures, each stretched to the method's own bulk lattice, at 0 K and with no reconstruction. The slabs are about 24 Å thick, with 0.3 eV of smearing. The method missed our check against 13 measured step energies: r²SCAN+rVV10 was within 20% on Cu, Ag, Pt and Pb, but far off on TiN(111) and Nb(110). Its dipoles were 28% and 76% under two measured ones."}], "members": [{"member": "Cu"}, {"member": "Ir"}, {"member": "Rh", "note": "In r²SCAN+rVV10, spin lowers the thinner slab by 5 meV for each period of step, so that method's values, which are without spin, aren't of its lowest state. The other methods weren't tried with spin. The thinner slab moves PBEsol's dipole of -0.006 debye by 0.008, so the dipoles are only rough.", "PBEsol": -0.006, "RPBE": -0.008, "LDA": -0.005}]}]}